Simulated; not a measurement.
{"formula": "CaMg2AsN", "space_group": "P4/mmm", "property": "band gap", "method": {"name": "HSE06, without phonons or spin–orbit coupling, but for the values that name the coupling", "program": "dft", "known_error": "In our tests on 27 semiconductors to which it gave under 1 eV, HSE06 missed the measured gap by 0.2 eV on average."}, "notes": ["In our tests on 16 gaps under 4 eV, HSE06 with the coupling was 0.2 eV narrower than measured on average, and it can be 1 eV narrower in an ionic crystal."], "structure": {"cell": {"a": 4.237, "c": 4.75}, "sites": [["Ca", "1a", 0, 0, 0], ["Mg", "2e", 0, 0.5, 0.5], ["As", "1c", 0.5, 0.5, 0], ["N", "1b", 0, 0, 0.5]], "relaxed_in": "r²SCAN", "starting_structure": "a calculated one from the Alexandria database"}, "values": {"band_gap_eV": 0.62, "gap_type": "direct", "valence_top_at": "Γ", "conduction_bottom_at": "Γ", "least_direct_gap_eV": 0.62, "band_gap_with_spin_orbit_eV": 0.54}, "ground_state": {"method": "r²SCAN", "program": "dft", "energy_above_hull_meV_per_atom": 92, "band_gap_eV": 0.46, "magnetic_order": "none"}, "notes_on_the_results": {"notes": ["The gap with spin–orbit coupling is HSE06's, less the 0.08 eV that the coupling takes from the gap in r²SCAN on this structure."]}, "run_times": {"this_property": ["HSE06 single point with band energies (5 atoms, 216 k-points, bands at 1 k-point): 13 s on 16 vCPUs (AMD EPYC).", "r²SCAN+SOC single point with band energies (5 atoms, 192 k-points, with a search for the band edges over many further k-points): 7 s on 16 vCPUs (AMD EPYC).", "Together these used 5.3 vCPU-minutes.", "Of these, the runs added for a study of the band edges with spin–orbit coupling (methods run: r²SCAN+SOC) used 1.9 vCPU-minutes.", "A calculation may also rest on runs that weren't added for it."]}}